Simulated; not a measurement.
{"formula": "NaBaScBr6", "space_group": "P-31c", "property": "band gap", "method": {"name": "HSE06, without phonons or spin–orbit coupling, but for the values that name the coupling", "program": "dft"}, "notes": ["HSE06's band edges were sought on its k-mesh, at points where the ground state's bands lie at or near their edges, and where its own levels pointed to a narrower gap. So a place that symmetry doesn't fix is usually taken from those bands, and is only rough.", "Coordinates of k are in the reciprocal axes of the conventional cell."], "values": {"band_gap_eV": 4.71, "gap_type": "indirect", "valence_top_at": "near k = (0.17, 0.17, 0)", "conduction_bottom_at": "M", "least_direct_gap_eV": 4.74, "least_direct_gap_at": "Γ", "band_gap_with_spin_orbit_eV": 4.62}, "structure": {"cell": {"a": 7.239, "c": 13.366}, "sites": [["Na", "2c", "1/3", "2/3", 0.25], ["Ba", "2b", 0, 0, 0], ["Sc", "2d", "2/3", "1/3", 0.25], ["Br", "12i", 0.0256, 0.3793, 0.6343]], "relaxed_in": "r²SCAN+rVV10", "starting_structure": "a calculated one from the Alexandria database"}, "ground_state": {"method": "r²SCAN+rVV10", "program": "dft", "energy_above_hull_meV_per_atom": 55, "band_gap_eV": 3.7, "magnetic_order": "none"}, "notes_on_the_results": {"notes": ["At their nearest, the two edges' k-points lie 0.29 Å⁻¹ apart.", "The gap with spin–orbit coupling is HSE06's, less the 0.09 eV that the coupling takes from the gap in r²SCAN on this structure."], "on_the_method": {"known_error": "In our tests on ten ionic halides to which it gave 4 to 6 eV, HSE06 was 1.1 to 2.6 eV narrower than the measured band gap."}}, "run_times": {"this_property": ["HSE06 single point with band energies (18 atoms, 12 k-points, bands at 3 k-points): 45 s on 16 vCPUs (Intel Xeon).", "r²SCAN single point, 2 runs (18 atoms): 11 s (32 k-points) and 51 s (75 k-points) on 4 vCPUs (Intel Xeon).", "r²SCAN single point with band energies, 2 runs (18 atoms, 32 k-points): 8 s (bands at 22 k-points) and 13 s (bands at 29 k-points) on 16 vCPUs (Intel Xeon).", "r²SCAN+SOC single point with band energies (18 atoms, 32 k-points, with a search for the band edges over many further k-points): 45 s on 16 vCPUs (Intel Xeon).", "Together these used 34 vCPU-minutes.", "Of these, the runs added for a study of the band edges with spin–orbit coupling (methods run: r²SCAN, r²SCAN+SOC) used 22 vCPU-minutes.", "A calculation may also rest on runs that weren't added for it."]}}